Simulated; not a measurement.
{"formula": "Ca2Ni7P4", "space_group": "Pmn2_1", "property": "electron–phonon coupling and superconductivity", "method": {"name": "Harmonic phonons and their coupling to the electrons by linear response in PBEsol, without spin–orbit coupling, and then the isotropic Eliashberg equations, with an assumed μ* of 0.13, the conventional value (arXiv:cond-mat/9604124), which we take at the phonons' root mean square energy", "program": "dft", "known_error": "In our tests on 33 superconductors, which were without spin–orbit coupling, it missed the measured transition temperatures by a factor of about two on average, and 19 values of λ that are inferred from experiment by a factor of 1.4."}, "notes": ["The mesh of phonons stands for a supercell 12 Å wide. The electrons' smearing of 0.4 eV, with which the phonons were calculated, can hide a weak charge-density wave. For the sums over the Fermi surface, the phonons and their coupling were interpolated onto a much denser mesh.", "A transition temperature of zero means that none was found down to 0.1 K.", "It's in PBEsol since the DFT code's linear response in r²SCAN, as we've set it up, could have outlasted the time that we give a run."], "values": {"electron_phonon_coupling_lambda": 0.31, "lambda_by_the_element_that_moves": {"Ca": 0.04, "Ni": 0.2, "P": 0.07}, "three_lowest_branches_share_of_lambda_percent": 10, "most_strongly_coupled_share_of_the_zone_that_gives_half_of_lambda_percent": 42, "superconducting_temperature_K": 0.0, "superconducting_temperature_at_other_mu_star_K": {"0.10": 0.16, "0.16": 0}, "superconducting_temperature_anisotropic_K": 0.0, "sommerfeld_coefficient_with_phonon_enhancement_mJ_per_K2_per_mol_of_formula_units": 23, "states_of_both_spins_at_fermi_level_per_eV_per_atom": 0.57, "plasma_energy_eV": 1.9, "root_mean_square_fermi_speed_1e6_m_per_s": 0.18, "coupling_weighted_logarithmic_mean_phonon_energy_meV": 21, "coupling_weighted_root_mean_square_phonon_energy_meV": 26, "lambda_times_mean_square_phonon_energy_meV2": 220, "phonon_energy_below_which_half_of_lambda_lies_meV": 20, "highest_phonon_energy_meV": 54}, "structure": {"cell": {"a": 3.667, "b": 9.126, "c": 10.292}, "sites": [["Ca", "2a", 0, 0.0607, 0], ["Ca", "2a", 0, 0.4379, 0.2154], ["Ni", "2a", 0, 0.0602, 0.6939], ["Ni", "2a", 0, 0.0945, 0.2995], ["Ni", "2a", 0, 0.3042, 0.7939], ["Ni", "2a", 0, 0.4154, 0.52], ["Ni", "2a", 0, 0.6843, 0.4799], ["Ni", "2a", 0, 0.7285, 0.8865], ["Ni", "2a", 0, 0.7474, 0.1207], ["P", "2a", 0, 0.1812, 0.5028], ["P", "2a", 0, 0.4784, 0.9346], ["P", "2a", 0, 0.8134, 0.6834], ["P", "2a", 0, 0.8429, 0.3101]], "relaxed_in": "r²SCAN", "starting_structure": "a measured one from the Crystallography Open Database"}, "ground_state": {"method": "r²SCAN", "program": "dft", "energy_above_hull_meV_per_atom": 0, "magnetic_order": "none"}, "notes_on_the_results": {"notes": ["The values aren't for the structure given, but for the one to which it relaxes again in PBEsol, where its volume is 1.8% smaller.", "With an eighth of the points on the mesh for the Fermi surface, λ comes out within 1%. The density of states on the mesh for the Fermi surface is 5% above the converged one, so λ is probably about as much too high. The figure that is given for the states at the Fermi level is the converged one, and not the mesh's. The phonons' own mesh wasn't refined. At q = (0, 0, 0.5), q = (0, 0.5, 0), q = (0, 0.5, 0.5), q = (0.5, 0, 0.5), q = (0.5, 0.5, 0) and q = (0.5, 0.5, 0.5) in the reciprocal axes of the cell that is given, where a distortion would double the primitive cell, the phonons are merely interpolated, so an instability there could be missed."]}, "run_times": {"this_property": ["PBEsol single point (26 atoms, 36 k-points): 28 s on 4 vCPUs (Intel Xeon).", "PBEsol single point (26 atoms, 264 k-points): 32 s on 16 vCPUs (Intel Xeon).", "PBEsol relaxation (26 atoms, 126 k-points, 5 steps): 15 s on 16 vCPUs (AMD EPYC).", "PBEsol DFPT electron–phonon coupling with its ground state, Boltzmann resistivity and Eliashberg equations (26 atoms, 108 k-points, 4-point q-mesh, 2,048-point fine k- and q-mesh): 3.0 h on 60 vCPUs (Intel Xeon).", "Together these used 178 vCPU-hours."]}}